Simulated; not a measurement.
{"material": "amorphous Al₀.₈Si₀.₂O₁.₆ on monolayer WSe₂", "family": "amorphous insulators on monolayer channels", "design": {"channel": "WSe2", "host": "Al", "guest": "Si", "share": 0.2, "nitrogen": 0}, "what": "one cell of amorphous Al₀.₈Si₀.₂O₁.₆", "formula": "Al36O72Si9", "method": "Quenched from the melt with the learned potential PET-MAD, which also gave the vibrations, and relaxed with its cell in r²SCAN (our DFT code). The gap with vibrations is from one snapshot, so its difference from the gap at rest is noisy. A gap is at Γ. It passes over one filled level for every 20 anions, and up to as many empty ones that are spread over fewer than ten atoms. Our DFT code is version 0.2.0, and VASP is version 6.6.1, in our patched build r10. PET-MAD gives forces in two ways, as the gradient of its energy and by a quicker direct prediction, which needn't agree with it. This cell was quenched with the gradient, and the glasses in the method's own check against measurements with the direct forces. The optical permittivity is from r²SCAN in VASP.", "check_against_measurements": {"summary": "This method failed its check, against 20 barriers for holes by photoemission on MoS₂ and WS₂ of one or more layers. A change of insulator was 1.31 eV off (root mean square), where 0.5 was allowed and predicting no change gives 1.28. The values were 1.0 eV off, and the worst, one each of TiO₂ and ZnO, 2.5 eV. Three changes of channel on silica were 0.95 eV off, against 0.57. Six conduction edges by internal photoemission were from 0.4 eV too low to 1.4 eV too high. These figures are from before hydrogen was tethered to the anions in the melt. The channel's gap, which the barrier for electrons subtracts, is unchecked, as are the density, the permittivity and the bonds.", "properties": {}}, "caveats": ["By our own rule, a cell is partly crystallised if its cations' strongest Bragg peak is over half a perfect crystal's. Glassy ones have 0.15 to 0.4 of it, and some lie between.", "The hybrid's gaps of these glasses can miss those of real films by about 2 eV either way. Silica's is 9.9 eV against a measured 8.9 (Afanas'ev and Stesmans, 2000)."], "quench_ps": 13.8, "partly_crystallised": false, "density_g_cm3": 2.864, "optical_permittivity_zz": 2.6, "gap_ev": {"r2scan": 4.502, "hse06": 5.595, "dielectric_dependent_pbe0": 7.711, "dielectric_dependent_pbe0_with_vibrations": 7.385}, "cations": {"Al": {"anions_around": 4.583, "median_bond_angstrom": 1.809}, "Si": {"anions_around": 4.0, "median_bond_angstrom": 1.627}}, "largest_force_left_ev_angstrom": 0.033, "structure_from_learned_potential": {"lattice_angstrom": [[11.169, 0.0, 0.0], [0.0, 11.169, 0.0], [0.0, 0.0, 11.169]], "sites_fractional": [["O", 0.355, 0.0366, 0.4087], ["Al", 0.9092, 0.4801, 0.0477], ["O", 0.4995, 0.7002, 0.9084], ["O", 0.742, 0.8013, 0.9399], ["Al", 0.6585, 0.6705, 0.9738], ["O", 0.3727, 0.5255, 0.298], ["Al", 0.7718, 0.4188, 0.8615], ["O", 0.7479, 0.0161, 0.4594], ["O", 0.5646, 0.866, 0.0862], ["Al", 0.8099, 0.4568, 0.5436], ["O", 0.2178, 0.7335, 0.261], ["O", 0.4143, 0.8428, 0.7136], ["O", 0.1513, 0.0917, 0.4258], ["O", 0.9613, 0.9806, 0.5615], ["O", 0.4637, 0.7657, 0.2861], ["O", 0.723, 0.5868, 0.5296], ["O", 0.9434, 0.8344, 0.185], ["O", 0.005, 0.443, 0.1601], ["Al", 0.0962, 0.2012, 0.8896], ["Al", 0.9734, 0.4617, 0.3218], ["O", 0.3595, 0.2489, 0.9468], ["O", 0.9733, 0.1818, 0.805], ["O", 0.3342, 0.4584, 0.5585], ["O", 0.8089, 0.9044, 0.6771], ["O", 0.2891, 0.6452, 0.7029], ["Al", 0.0366, 0.6069, 0.5512], ["Si", 0.4295, 0.5908, 0.9783], ["O", 0.1154, 0.7707, 0.6172], ["Al", 0.6574, 0.5818, 0.7003], ["Al", 0.1097, 0.839, 0.1927], ["O", 0.932, 0.034, 0.3128], ["Al", 0.4441, 0.8941, 0.4003], ["O", 0.3828, 0.3229, 0.3903], ["Al", 0.6126, 0.7952, 0.2248], ["Al", 0.6646, 0.9667, 0.9927], ["O", 0.3623, 0.4889, 0.9013], ["O", 0.9157, 0.6416, 0.0553], ["Al", 0.2681, 0.8394, 0.6506], ["O", 0.2318, 0.988, 0.6243], ["Si", 0.8156, 0.0172, 0.5815], ["O", 0.175, 0.9809, 0.1957], ["O", 0.349, 0.9112, 0.9758], ["O", 0.537, 0.2743, 0.6192], ["Al", 0.4508, 0.8495, 0.867], ["O", 0.8931, 0.6092, 0.311], ["Al", 0.6285, 0.4256, 0.118], ["O", 0.6483, 0.7435, 0.7064], ["Al", 0.1043, 0.105, 0.1034], ["O", 0.5788, 0.9347, 0.8535], ["Al", 0.406, 0.3073, 0.551], ["Al", 0.8248, 0.146, 0.8209], ["O", 0.7624, 0.4169, 0.0402], ["O", 0.165, 0.6146, 0.4506], ["O", 0.1348, 0.4146, 0.329], ["O", 0.5627, 0.0906, 0.0441], ["Al", 0.4646, 0.3932, 0.2806], ["Al", 0.5267, 0.7883, 0.6147], ["O", 0.2042, 0.8358, 0.8137], ["O", 0.0812, 0.8459, 0.3781], ["O", 0.9801, 0.7672, 0.8006], ["O", 0.1159, 0.8248, 0.0254], ["O", 0.7231, 0.2703, 0.8282], ["Al", 0.4829, 0.989, 0.1391], ["Si", 0.7255, 0.3176, 0.3477], ["O", 0.7594, 0.4323, 0.691], ["O", 0.3775, 0.1016, 0.1718], ["O", 0.1695, 0.2004, 0.2195], ["Si", 0.3976, 0.5726, 0.6354], ["O", 0.955, 0.4815, 0.4899], ["O", 0.6286, 0.4221, 0.2864], ["Al", 0.6832, 0.2767, 0.66], ["Al", 0.2586, 0.0909, 0.2848], ["Al", 0.1313, 0.3446, 0.1666], ["O", 0.1725, 0.3517, 0.8539], ["O", 0.7328, 0.3278, 0.4947], ["O", 0.2943, 0.2066, 0.5806], ["O", 0.7512, 0.9826, 0.1756], ["O", 0.963, 0.0426, 0.081], ["O", 0.9304, 0.4399, 0.8939], ["Al", 0.9601, 0.8302, 0.6519], ["Al", 0.805, 0.6831, 0.4325], ["Al", 0.3588, 0.6653, 0.2258], ["Si", 0.1903, 0.7539, 0.4092], ["O", 0.548, 0.8937, 0.5101], ["O", 0.9181, 0.7197, 0.54], ["O", 0.6718, 0.1941, 0.3027], ["Si", 0.2079, 0.9112, 0.9383], ["O", 0.4997, 0.3295, 0.1373], ["O", 0.1605, 0.0521, 0.9455], ["O", 0.3029, 0.8167, 0.4731], ["O", 0.0745, 0.2479, 0.0358], ["O", 0.7782, 0.0188, 0.8933], ["O", 0.8549, 0.3569, 0.3067], ["O", 0.5114, 0.5208, 0.7088], ["Al", 0.4488, 0.1993, 0.0629], ["Al", 0.6875, 0.0408, 0.3194], ["Al", 0.714, 0.8665, 0.7994], ["Al", 0.0692, 0.4731, 0.8293], ["O", 0.5519, 0.5378, 0.0407], ["O", 0.3468, 0.6527, 0.0751], ["O", 0.74, 0.7781, 0.325], ["O", 0.4621, 0.6635, 0.5445], ["O", 0.7804, 0.1373, 0.658], ["O", 0.0666, 0.5485, 0.6927], ["O", 0.1123, 0.6075, 0.9038], ["Al", 0.842, 0.7046, 0.1925], ["Al", 0.0069, 0.721, 0.9505], ["O", 0.2495, 0.4075, 0.0857], ["O", 0.6944, 0.6802, 0.1348], ["Al", 0.2648, 0.4626, 0.4052], ["Si", 0.2628, 0.0812, 0.5236], ["Al", 0.1413, 0.6852, 0.7619], ["Al", 0.0318, 0.9921, 0.421], ["Si", 0.2883, 0.3739, 0.9518], ["Si", 0.8955, 0.9783, 0.1859], ["O", 0.708, 0.566, 0.8586], ["O", 0.5498, 0.9649, 0.287]]}, "structure_after_r2scan": {"lattice_angstrom": [[11.106, 0.244, -0.124], [0.244, 11.235, -0.188], [-0.124, -0.188, 11.049]], "sites_fractional": [["O", 0.3502, 0.0397, 0.4129], ["Al", 0.9121, 0.4859, 0.044], ["O", 0.4957, 0.6945, 0.9074], ["O", 0.7456, 0.8025, 0.94], ["Al", 0.6593, 0.677, 0.9741], ["O", 0.3759, 0.5262, 0.2962], ["Al", 0.7763, 0.4197, 0.8599], ["O", 0.736, 0.0143, 0.4544], ["O", 0.5647, 0.8564, 0.082], ["Al", 0.8139, 0.4527, 0.5415], ["O", 0.2181, 0.7346, 0.2667], ["O", 0.4103, 0.8413, 0.7142], ["O", 0.1418, 0.0961, 0.4328], ["O", 0.9538, 0.9785, 0.563], ["O", 0.4629, 0.7648, 0.2856], ["O", 0.7277, 0.5861, 0.5282], ["O", 0.9432, 0.8378, 0.1853], ["O", 0.0056, 0.4449, 0.1591], ["Al", 0.0947, 0.2023, 0.889], ["Al", 0.974, 0.4578, 0.3196], ["O", 0.362, 0.2402, 0.942], ["O", 0.9698, 0.1727, 0.8066], ["O", 0.338, 0.459, 0.5548], ["O", 0.8019, 0.9002, 0.6716], ["O", 0.2958, 0.6356, 0.7161], ["Al", 0.0381, 0.5989, 0.546], ["Si", 0.4297, 0.5867, 0.9765], ["O", 0.1222, 0.7826, 0.621], ["Al", 0.6616, 0.5814, 0.7009], ["Al", 0.1101, 0.8423, 0.1998], ["O", 0.9232, 0.0397, 0.3147], ["Al", 0.4429, 0.8972, 0.3994], ["O", 0.3882, 0.3226, 0.3808], ["Al", 0.6104, 0.7936, 0.2249], ["Al", 0.6658, 0.9614, 0.9975], ["O", 0.3655, 0.4787, 0.9027], ["O", 0.9218, 0.6452, 0.055], ["Al", 0.2633, 0.8582, 0.6546], ["O", 0.2326, 0.0079, 0.6366], ["Si", 0.8054, 0.0121, 0.5786], ["O", 0.1727, 0.9826, 0.1994], ["O", 0.3522, 0.9115, 0.9925], ["O", 0.5411, 0.2713, 0.6101], ["Al", 0.4487, 0.8446, 0.8698], ["O", 0.8953, 0.6079, 0.3121], ["Al", 0.6341, 0.4222, 0.1138], ["O", 0.6467, 0.7411, 0.7069], ["Al", 0.0951, 0.1088, 0.106], ["O", 0.5731, 0.9288, 0.8564], ["Al", 0.4081, 0.307, 0.5428], ["Al", 0.8207, 0.1418, 0.8227], ["O", 0.7693, 0.4178, 0.0366], ["O", 0.1671, 0.6191, 0.4525], ["O", 0.1388, 0.4174, 0.329], ["O", 0.5558, 0.0793, 0.0469], ["Al", 0.4705, 0.3928, 0.2764], ["Al", 0.5216, 0.7837, 0.6129], ["O", 0.2125, 0.8391, 0.8219], ["O", 0.0785, 0.8518, 0.3806], ["O", 0.9853, 0.7737, 0.8018], ["O", 0.1177, 0.827, 0.0305], ["O", 0.7244, 0.2746, 0.8266], ["Al", 0.4645, 0.9772, 0.1232], ["Si", 0.7321, 0.3133, 0.3424], ["O", 0.7642, 0.431, 0.689], ["O", 0.3707, 0.1038, 0.1704], ["O", 0.1583, 0.2022, 0.2264], ["Si", 0.4013, 0.5693, 0.6376], ["O", 0.9582, 0.4747, 0.4888], ["O", 0.6338, 0.4213, 0.2842], ["Al", 0.6865, 0.2783, 0.6562], ["Al", 0.2562, 0.0943, 0.2855], ["Al", 0.1334, 0.3448, 0.1661], ["O", 0.1711, 0.3487, 0.8535], ["O", 0.7401, 0.3238, 0.4913], ["O", 0.2919, 0.219, 0.5758], ["O", 0.7462, 0.98, 0.1679], ["O", 0.9557, 0.0464, 0.0822], ["O", 0.9359, 0.4448, 0.8885], ["Al", 0.961, 0.8316, 0.6521], ["Al", 0.8047, 0.6822, 0.4344], ["Al", 0.359, 0.6641, 0.2255], ["Si", 0.1893, 0.7581, 0.4173], ["O", 0.5468, 0.8873, 0.5123], ["O", 0.9232, 0.7173, 0.54], ["O", 0.6739, 0.1935, 0.2949], ["Si", 0.2075, 0.912, 0.9507], ["O", 0.5071, 0.3269, 0.1311], ["O", 0.1586, 0.0521, 0.9525], ["O", 0.3011, 0.8258, 0.4792], ["O", 0.0704, 0.2499, 0.0359], ["O", 0.7698, 0.0178, 0.8901], ["O", 0.8605, 0.3505, 0.3021], ["O", 0.5204, 0.5165, 0.7074], ["Al", 0.4483, 0.1952, 0.066], ["Al", 0.6765, 0.0408, 0.3117], ["Al", 0.712, 0.8674, 0.798], ["Al", 0.0737, 0.4788, 0.8262], ["O", 0.5527, 0.5367, 0.0441], ["O", 0.3429, 0.6525, 0.0722], ["O", 0.7411, 0.7803, 0.3271], ["O", 0.4577, 0.658, 0.5449], ["O", 0.7749, 0.1336, 0.6581], ["O", 0.0735, 0.5536, 0.6903], ["O", 0.1175, 0.6114, 0.904], ["Al", 0.8463, 0.7077, 0.1949], ["Al", 0.0083, 0.7245, 0.9522], ["O", 0.2531, 0.3991, 0.0871], ["O", 0.6997, 0.6789, 0.1343], ["Al", 0.2701, 0.4663, 0.4011], ["Si", 0.2574, 0.091, 0.5283], ["Al", 0.1502, 0.6886, 0.763], ["Al", 0.0255, 0.9985, 0.4252], ["Si", 0.2917, 0.3678, 0.9501], ["Si", 0.8914, 0.9813, 0.1847], ["O", 0.7119, 0.5686, 0.8605], ["O", 0.5416, 0.9623, 0.2816]]}, "run_times": ["r²SCAN and HSE06 on the channel in our DFT code, 2 runs (3 to 12 atoms): 24 to 45 s each on 16 vCPUs (AMD EPYC, Intel Xeon).", "melt and quench of the film with PET-MAD, 16 runs (155 atoms): 1,679 to 3,395 s each on 4 vCPUs (AMD EPYC, Intel Xeon).", "relaxation of the sheet on the film with PET-MAD and D3, 16 runs (191 atoms): 512 to 1,064 s each on 4 vCPUs (AMD EPYC).", "r²SCAN+rVV10 relaxation of the stack in our DFT code, 16 runs (191 atoms): 76 to 175 s each on 16 vCPUs (AMD EPYC, Intel Xeon).", "melt, quench and vibrations of the glass with PET-MAD, on its energy's gradient, 6 runs (117 atoms): 5,749 to 5,872 s each on 4 vCPUs (AMD EPYC).", "r²SCAN relaxation of the glass in our DFT code, 6 runs (117 atoms): 71 to 146 s each on 16 vCPUs (AMD EPYC).", "levels of the glass in our DFT code, once with HSE06 and twice with dielectric-dependent PBE0, 6 runs (117 atoms): 137 to 496 s each on 16 vCPUs (AMD EPYC, Intel Xeon)."]}